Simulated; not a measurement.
{"material": "Fm-3m PtSn₂(111) on Pm-3m ScAl₃(110)", "family": "joints between two conductors", "design": {"substrate": "ScAl3", "film": "PtSn2", "fit": 1}, "method": "One abrupt interface between two stoichiometric slabs in vacuum, at 0 K, with the film strained to the substrate. Indices are on the axes of each space group's standard setting. Each crystal was relaxed beforehand in r²SCAN+rVV10 in VASP. The learned potential PET-MAD ranked its faces and endings, and with D3 chose the arrangement, and but for magnetic metals and some other magnets set the film's thinning and inner displacements and each slab's far face, which DFT holds as they are. r²SCAN+rVV10 in our DFT code (PAW, 480 eV, dipole correction) relaxed up to 6 Å on each side of the interface, and the same atoms of each slab alone, for up to three pairs of endings. The values are those of the pair with the highest work of separation less the cost of its two cuts, which is the potential's less what the bare slabs gain in DFT.", "check_against_measurements": {"summary": "The works were compared with published values for 30 pairs. The 6 pairs of solid elements, whose values rest on estimated surface energies, were 0.27 J/m² off (root mean square), but the 24 of a metal on a carbide, nitride or boride, mostly measured as liquid drops and then raised by 28% (the median by which the solid metals' calculated surface energies exceed their liquids' measured surface tensions), were 1.3 J/m² too high on average, and their differences hardly beat predicting none (1.15 against 1.26 J/m²). The work functions of 41 faces, nearly all of elements, were 0.31 eV off, and 0.11 eV too low on average. Works between other compounds, and the distance, are unchecked. About a fifth of the library was added after this comparison: most of its magnets, ordered alloys and semimetals, every crystal of over 24 atoms, and those with Pr, Nd or a noble gas.", "properties": {"work of separation": {"bar": "missed, with an error in a change of 1.18 J/m², against a bar of 0.45 and 1.44 for predicting no change", "least_change_taken_as_resolved": "1.45 J/m²"}, "contact potential": {"bar": "missed, with an error in a change of 0.41 eV, against a bar of 0.30 and 0.82 for predicting no change", "least_change_taken_as_resolved": "0.45 eV"}}}, "warnings": ["Nothing tests how far the two crystals would react in time, or whether this interface could be grown. Other faces, endings or oxygen contents can give very different values."], "substrate": {"formula": "ScAl3", "space_group": "Pm-3m", "lattice_lengths_A": [4.079, 4.079, 4.079], "face": "(110)", "cells_in_the_ending": 1, "outer_planes_before_relaxing": "ScAl, Al₂ at 1.4 Å, ScAl at 2.9 Å", "on_the_relaxed_bare_face": "each element's outermost atom lies at a depth of 0.0 Å for Sc and 0.0 Å for Al", "bare_work_function_eV": 3.6}, "film": {"formula": "PtSn2", "space_group": "Fm-3m", "lattice_lengths_A": [6.455, 6.455, 6.455], "face": "(111)", "cells_in_the_ending": 1, "outer_planes_before_relaxing": "Sn, Pt at 0.9 Å, Sn at 1.9 Å", "on_the_relaxed_bare_face": "each element's outermost atom lies at a depth of 0.0 Å for Sn and 1.0 Å for Pt", "note": "The lattice lengths are the unstrained crystal's, and the bare levels the strained film's.", "bare_work_function_eV": 4.35}, "fit": "5 cells of PtSn₂(111) on 4 of ScAl₃(110), with [1-21] along [001], in 94.1 Å² and 124 atoms; the film is strained by +3.2% and +1.1% in the plane and −2.5% along its normal", "values": {"work_of_separation_J_per_m2": 1.95, "shortest_distance_across_A": 2.58, "contact_potential_eV": 0.75}, "standard_errors": {}, "definitions": {"work_of_separation_J_per_m2": "The energy to part the interface into two relaxed slabs, with the film still strained.", "shortest_distance_across_A": "The shortest distance between an atom of the substrate and one of the film.", "contact_potential_eV": "The film's work function less the substrate's, on the bare faces that join."}, "search": ["the learned potential PET-MAD, with D3's dispersion, relaxed 32 placings of 2 pairs of endings, and has a work of separation of 2.25 J/m² for this one", "ScAl₃ ends, before relaxing and in one cell of its face, in ScAl, Al₂ at 1.4 Å, ScAl at 2.9 Å", "PtSn₂ ends, before relaxing and in one cell of its face, in Sn, Pt at 0.9 Å, Sn at 1.9 Å"], "other_endings": ["in the same DFT with ScAl₃ ending in Al₂, ScAl at 1.4 Å, Al₂ at 2.9 Å, which ranks 0.34 J/m² behind: contact potential +0.24 eV and work of separation 1.62 J/m², with a bare work function of 4.10 eV for ScAl₃ and Pt–Al nearest across (its joined cell's furthest atom, of Pt, moved 0.53 Å)"], "bonding": "shortest distance across 2.58 Å (Pt–Al, the film's atom first); contacts within 1.17 times their covalent radii and 0.7 Å of both atoms' shortest: Pt–Al 3.2 per nm² at 2.58–2.86 Å, Sn–Al 5.3 per nm² at 2.73–3.03 Å, Sn–Sc 9.6 per nm² at 2.81–3.36 Å, Pt–Sc 4.2 per nm² at 2.91–3.29 Å", "structure": {"cell_A": [[-8.159, 0.0, 0.0], [-4.079, -11.538, 0.0], [0.0, 0.0, 38.4]], "symbols": "Al Al Sc Al Al Al Sc Al Al Al Sc Al Al Al Sc Al Al Al Sc Al Al Al Sc Al Al Al Sc Al Al Al Sc Al Al Al Sc Al Al Al Sc Al Al Al Sc Al Al Al Sc Al Al Al Sc Al Al Al Sc Al Al Al Sc Al Al Al Sc Al Sn Pt Sn Sn Pt Sn Sn Pt Sn Sn Pt Sn Sn Pt Sn Sn Pt Sn Sn Pt Sn Sn Pt Sn Sn Pt Sn Sn Pt Sn Sn Pt Sn Sn Pt Sn Sn Pt Sn Sn Pt Sn Sn Pt Sn Sn Pt Sn Sn Pt Sn Sn Pt Sn Sn Pt Sn Sn Pt Sn", "substrate_atoms": 64, "positions_from_the_learned_potential_A": [[-6.12, -4.39, 6.93], [-6.12, -1.38, 6.93], [-8.16, -2.88, 8.35], [-8.16, -5.77, 8.12], [-6.12, -1.43, 9.74], [-6.12, -4.34, 9.74], [-8.16, -5.77, 11.19], [-8.16, -2.88, 11.21], [-6.12, -4.34, 12.67], [-6.11, -1.44, 12.63], [-8.14, -2.88, 14.08], [-8.16, -5.77, 14.1], [-6.09, -1.39, 15.49], [-6.12, -4.36, 15.61], [-8.29, -5.76, 16.98], [-8.08, -2.8, 16.93], [-2.04, -4.39, 6.93], [-2.04, -1.38, 6.93], [-4.08, -2.88, 8.35], [-4.08, -5.77, 8.12], [-2.04, -1.43, 9.74], [-2.04, -4.34, 9.74], [-4.08, -5.77, 11.19], [-4.08, -2.88, 11.21], [-2.04, -4.33, 12.65], [-2.04, -1.44, 12.66], [-4.1, -2.89, 14.11], [-4.09, -5.77, 14.1], [-2.01, -1.47, 15.53], [-2.05, -4.3, 15.52], [-3.97, -5.77, 17.03], [-4.13, -2.9, 16.98], [-6.12, -10.16, 6.93], [-6.12, -7.15, 6.93], [-8.16, -8.65, 8.35], [-4.08, -0.0, 8.12], [-6.12, -7.2, 9.74], [-6.12, -10.11, 9.74], [-8.16, -11.54, 11.19], [-8.16, -8.65, 11.21], [-6.11, -10.09, 12.63], [-6.12, -7.2, 12.68], [-8.15, -8.66, 14.09], [-4.07, -0.01, 14.04], [-6.12, -7.18, 15.62], [-6.09, -10.14, 15.49], [-4.02, -0.0, 16.89], [-8.1, -8.75, 16.97], [-10.2, -10.16, 6.93], [-10.2, -7.15, 6.93], [-4.08, -8.65, 8.35], [-0.0, -0.0, 8.12], [-10.2, -7.2, 9.74], [-10.2, -10.11, 9.74], [-4.08, -11.54, 11.19], [-4.08, -8.65, 11.21], [-10.2, -10.1, 12.66], [-10.2, -7.21, 12.66], [-4.1, -8.64, 14.11], [-12.23, -11.53, 14.04], [-10.21, -7.23, 15.52], [-10.17, -10.07, 15.55], [-12.2, -11.54, 16.88], [-4.14, -8.64, 16.99], [-7.26, -3.43, 31.47], [-4.54, -3.43, 30.41], [-5.91, -5.74, 29.68], [-4.52, -3.42, 27.72], [-5.88, -5.73, 26.87], [-7.25, -3.42, 25.99], [-5.87, -5.73, 24.1], [-7.22, -3.39, 23.27], [-4.52, -3.39, 22.33], [-7.22, -3.42, 20.55], [-4.47, -3.45, 19.48], [-6.07, -5.72, 18.85], [-3.19, -5.74, 31.47], [-8.62, -5.74, 30.41], [-9.99, -8.04, 29.68], [-8.6, -5.73, 27.72], [-9.96, -8.04, 26.87], [-3.17, -5.73, 25.99], [-9.95, -8.03, 24.1], [-3.2, -5.73, 23.28], [-8.61, -5.73, 22.53], [-3.18, -5.73, 20.57], [-8.6, -5.73, 19.85], [-9.98, -7.79, 18.69], [-11.34, -10.35, 31.47], [-8.62, -10.35, 30.41], [-5.91, -1.12, 29.68], [-8.6, -10.34, 27.72], [-5.88, -1.11, 26.87], [-11.33, -10.34, 25.99], [-5.87, -1.11, 24.1], [-11.3, -10.35, 23.2], [-8.6, -10.36, 22.28], [-11.25, -10.33, 20.4], [-8.54, -10.21, 19.42], [-5.93, -1.18, 18.67], [-7.26, -8.05, 31.47], [-4.54, -8.05, 30.41], [-5.91, -10.35, 29.68], [-4.52, -8.03, 27.72], [-5.88, -10.34, 26.87], [-7.25, -8.04, 25.99], [-5.87, -10.34, 24.1], [-7.22, -8.06, 23.26], [-4.52, -8.07, 22.33], [-7.21, -8.04, 20.54], [-4.48, -8.01, 19.48], [-5.91, -10.31, 18.68], [-3.19, -1.12, 31.47], [-0.46, -1.12, 30.41], [-1.83, -3.43, 29.68], [-0.44, -1.11, 27.72], [-1.8, -3.42, 26.87], [-3.17, -1.11, 25.99], [-1.79, -3.42, 24.1], [-3.15, -1.1, 23.2], [-0.45, -1.09, 22.3], [-3.11, -1.13, 20.4], [-8.55, -1.24, 19.46], [-1.8, -3.65, 18.7]], "relaxed_positions_A": [[-6.12, -4.39, 6.93], [-6.12, -1.38, 6.93], [-8.16, -2.88, 8.35], [-8.16, -5.77, 8.12], [-6.12, -1.43, 9.74], [-6.12, -4.34, 9.74], [-8.16, -5.77, 11.19], [-8.16, -2.88, 11.21], [-6.11, -4.36, 12.67], [-6.11, -1.44, 12.64], [-8.15, -2.89, 14.05], [-8.15, -5.79, 14.11], [-6.1, -1.41, 15.51], [-6.12, -4.4, 15.59], [-8.29, -5.76, 17.0], [-8.05, -2.89, 16.83], [-2.04, -4.39, 6.93], [-2.04, -1.38, 6.93], [-4.08, -2.88, 8.35], [-4.08, -5.77, 8.12], [-2.04, -1.43, 9.74], [-2.04, -4.34, 9.74], [-4.08, -5.77, 11.19], [-4.08, -2.88, 11.21], [-2.05, -4.35, 12.66], [-2.05, -1.43, 12.67], [-4.1, -2.91, 14.12], [-4.08, -5.79, 14.11], [-2.04, -1.48, 15.56], [-2.05, -4.33, 15.51], [-3.94, -5.8, 17.07], [-4.09, -2.93, 17.0], [-6.12, -10.16, 6.93], [-6.12, -7.15, 6.93], [-8.16, -8.65, 8.35], [-4.08, -0.0, 8.12], [-6.12, -7.2, 9.74], [-6.12, -10.11, 9.74], [-8.16, -11.54, 11.19], [-8.16, -8.65, 11.21], [-6.12, -10.1, 12.66], [-6.12, -7.21, 12.69], [-8.16, -8.68, 14.12], [-4.08, -0.02, 14.09], [-6.13, -7.2, 15.65], [-6.11, -10.16, 15.54], [-4.05, -0.01, 17.0], [-8.11, -8.75, 16.99], [-10.2, -10.16, 6.93], [-10.2, -7.15, 6.93], [-4.08, -8.65, 8.35], [-0.0, -0.0, 8.12], [-10.2, -7.2, 9.74], [-10.2, -10.11, 9.74], [-4.08, -11.54, 11.19], [-4.08, -8.65, 11.21], [-10.2, -10.12, 12.69], [-10.21, -7.21, 12.66], [-4.1, -8.66, 14.13], [-12.24, -11.54, 14.08], [-10.2, -7.24, 15.52], [-10.21, -10.1, 15.6], [-12.24, -11.61, 16.95], [-4.12, -8.66, 17.04], [-7.27, -3.34, 31.58], [-4.54, -3.34, 30.52], [-5.92, -5.64, 29.79], [-4.52, -3.33, 27.83], [-5.88, -5.63, 26.97], [-7.25, -3.33, 26.1], [-5.88, -5.63, 24.21], [-7.23, -3.31, 23.39], [-4.52, -3.32, 22.4], [-7.25, -3.32, 20.67], [-4.42, -3.37, 19.52], [-6.06, -5.59, 18.91], [-3.19, -5.64, 31.58], [-8.62, -5.64, 30.52], [-10.0, -7.95, 29.79], [-8.6, -5.63, 27.83], [-9.96, -7.94, 26.97], [-3.17, -5.63, 26.1], [-9.96, -7.94, 24.21], [-3.23, -5.66, 23.37], [-8.62, -5.65, 22.59], [-3.17, -5.63, 20.62], [-8.62, -5.63, 19.9], [-9.95, -7.74, 18.76], [-11.35, -10.26, 31.58], [-8.62, -10.26, 30.52], [-5.92, -1.03, 29.79], [-8.6, -10.25, 27.83], [-5.88, -1.02, 26.97], [-11.33, -10.25, 26.1], [-5.88, -1.02, 24.21], [-11.3, -10.26, 23.33], [-8.6, -10.26, 22.36], [-11.21, -10.25, 20.48], [-8.51, -10.08, 19.5], [-6.06, -1.29, 18.65], [-7.27, -7.95, 31.58], [-4.54, -7.95, 30.52], [-5.92, -10.26, 29.79], [-4.52, -7.94, 27.83], [-5.88, -10.25, 26.97], [-7.25, -7.94, 26.1], [-5.88, -10.25, 24.21], [-7.21, -7.97, 23.37], [-4.51, -8.0, 22.38], [-7.17, -7.91, 20.62], [-4.44, -7.92, 19.53], [-5.89, -10.21, 18.74], [-3.19, -1.03, 31.58], [-0.46, -1.03, 30.52], [-1.84, -3.33, 29.79], [-0.44, -1.02, 27.83], [-1.81, -3.33, 26.97], [-3.17, -1.02, 26.1], [-1.8, -3.33, 24.21], [-3.19, -1.01, 23.33], [-0.48, -0.99, 22.46], [-3.16, -1.01, 20.48], [-8.61, -0.99, 19.73], [-1.73, -3.45, 18.78]], "largest_force_eV_per_A": 0.066}, "run_times": ["structure search with the learned potential PET-MAD and D3 (124 atoms): 211 s on 16 vCPUs (Intel Xeon).", "r²SCAN+rVV10 relaxation of a slab in our DFT code, 5 runs (60 to 124 atoms): 34 to 320 s each on 16 vCPUs (AMD EPYC).", "r²SCAN+rVV10 single point of a slab in our DFT code, 5 runs (60 to 124 atoms): 38 to 280 s each on 16 vCPUs (AMD EPYC, Intel Xeon)."]}